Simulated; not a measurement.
{"formula": "Cu3Ga", "space_group": "Pm-3m", "property": "electric field gradients and quadrupole couplings", "method": {"name": "r²SCAN", "program": "dft", "known_error": "In our tests on 74 crystals, 83 quadrupole couplings of various elements lay typically 10% from the measured ones, and within 25% four times in five, though small ones can be far off."}, "notes": ["The gradients are for atoms at rest. Vzz is the tensor's principal value of largest size. A coupling is the size of eQVzz/h, for the isotope's tabulated quadrupole moment Q (Stone, IAEA, INDC(NDS)-0833, 2021)."], "caution": "The crystal's structure or ground state is in some doubt; see the notes after the results.", "values": {"sites": {"Cu": {"Vzz_1e21_V_per_m2": -2.97, "asymmetry": 0.0, "Vzz_axis": "along ⟨100⟩", "isotope": "63Cu", "quadrupole_coupling_size_MHz": 15.8, "highest_NQR_line_MHz": 7.91}, "Ga": {"Vzz_1e21_V_per_m2": 0.0}}}, "structure": {"cell": {"a": 3.648}, "sites": [["Cu", "3c", 0, 0.5, 0.5], ["Ga", "1a", 0, 0, 0]], "relaxed_in": "r²SCAN", "starting_structure": "a calculated one from the Materials Project"}, "ground_state": {"method": "r²SCAN", "program": "dft", "energy_above_hull_meV_per_atom": 10, "magnetic_order": "none"}, "notes_on_the_results": {"notes": ["Among the atoms of Cu, Vzz lies along 3 different directions.", "By Löwdin's projections, Cu's d orbitals hold 9.75 electrons, and dxy + dx²−y² − (dxz + dyz)/2 − dz² is −0.04, with z along the axis of Vzz. These counts move charge from anions to cations, so they compare only between sites with like neighbours, and to about 0.03 electron. A positive imbalance makes Vzz more positive, but uneven p orbitals, which aren't counted, often outweigh it.", "The remaining notes are on the crystal's structure and ground state.", "The crystal lies 10 meV per atom above another structure of this formula, one built by analogy with a form of Cu₃Al, in space group Pmmn."]}, "run_times": {"this_property": ["r²SCAN single point with electric field gradients, 2 runs (4 atoms): 14 s (8,788 k-points) and 43 s (21,296 k-points) on 4 vCPUs (Intel Xeon).", "r²SCAN single point (4 atoms, 4,394 k-points): 12 s on 4 vCPUs (Intel Xeon).", "Together these used 4.6 vCPU-minutes."]}}